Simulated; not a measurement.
{"material": "amorphous In₈₉Sn₆Ga₅ oxide", "family": "amorphous oxide semiconductors", "design": {"base": "In", "second": "Sn", "second_percent": 6, "third": "Ga", "third_percent": 5, "fourth": null, "fourth_percent": 0}, "nominal_atomic_percent": {"Ga": 1.98, "In": 35.18, "O": 60.47, "Sn": 2.37}, "method": "One cell of this glass, which learned potentials quenched from the melt and DFT then relaxed. One cell's values scatter about the glass's. Springs kept the hot anions from pairing. So fast a quench leaves more disorder than a real glass has, and the composition may really crystallise or unmix. VASP then calculated the cells in r²SCAN+rVV10 at one k-point, without spin. A cell counts as relaxed if no force is over 0.15 eV/Å. A learned potential proposes how the ions follow a strain or a field, and directions in which it slides are pinned. That can leave one cell's modulus a fifth too high. The moduli are Voigt's averages, an upper bound. Neighbours are counted within 1.32 times the cation's usual distance to its three nearest anions, and their means are over the cations. The mean bond length averages each kind of bond's median. The formation energy is from the elements' crystals and molecules, whose runs had their own cutoff and k-meshes, with no correction. The electrons' responses are plain r²SCAN's. The spectrum is of independent electrons on a finer mesh, with the empty bands raised by HSE06's shift. Tauc's line is fitted where α is 30,000 to 200,000 per cm, and no gap is given where it ends well below the cells' lowest transitions. The index is at 633 nm, from ε∞ in a finite field, with that spectrum's dispersion.", "check_against_measurements": {"summary": "Against measurements on dense films and bulk glasses of oxides and oxynitrides, this method's mean error, and its root-mean-square error in a change, were: density 1% low and 5% (45 cases); Young's modulus 18% low and 21% (29 cases); index 1% high and 3% (34 cases); dielectric constant κ 3% low and 37% (76 cases); Tauc gap 13% low and 23% (31 cases, and 1 with no value). Over amorphous materials of all sorts, they were 1% high and 2% for 50 bond lengths, and 1% high and 13% for 53 coordination numbers. No formation energy or thermal conductivity was compared.", "properties": {"density": {"bar": "met", "least_change_taken_as_resolved": "12%"}, "Young's modulus": {"bar": "missed, with an error in a change of 21% (23% among films), against a bar of 11% and 64% for predicting no change", "least_change_taken_as_resolved": "26%"}, "refractive index": {"bar": "missed, with an error in a change of 4.1% among films, against a bar of 3.5% and 19% for predicting no change", "least_change_taken_as_resolved": "7%"}, "dielectric constant κ": {"bar": "missed, with an error in a change of 37% (45% among films), against a bar of 15% and 90% for predicting no change", "least_change_taken_as_resolved": "57%"}, "mean bond length": {"bar": "missed, with an error in a change of 2.7% among films, against a bar of 2% and 22% for predicting no change", "least_change_taken_as_resolved": "4%"}, "mean coordination number": {"bar": "missed, with an error in a change of 13% (15% among films), against a bar of 10% and 69% for predicting no change", "least_change_taken_as_resolved": "17%"}}}, "atoms_in_the_cell": {"Ga": 2, "In": 34, "O": 60, "Sn": 3}, "density_g_per_cm3": 6.908, "youngs_modulus_gpa": 109.988, "mean_coordination": 5.692, "mean_bond_length_angstrom": 2.151, "formation_energy_ev_per_atom": -1.807, "bulk_modulus_gpa": 107.287, "shear_modulus_gpa": 41.376, "failures": [], "structure_from_the_learned_potential": {"cubic_cell_side_angstrom": 10.897, "positions_angstrom": {"Ga": [[1.761, 1.606, 4.846], [4.447, 6.937, 2.98]], "In": [[7.917, 1.776, 8.606], [5.715, 9.769, 6.806], [4.938, 1.777, 5.93], [5.841, 8.25, 0.303], [4.891, 3.816, 8.333], [5.85, 3.127, 0.515], [8.381, 0.458, 5.781], [10.854, 7.137, 3.738], [7.567, 5.504, 2.288], [8.297, 9.328, 9.123], [10.192, 3.288, 3.958], [3.254, 6.083, 10.474], [0.004, 10.551, 3.297], [4.151, 3.67, 3.416], [0.344, 6.896, 8.369], [7.954, 0.061, 1.06], [8.232, 7.686, 6.467], [2.817, 9.323, 5.203], [2.251, 1.39, 1.663], [4.889, 6.168, 6.15], [2.015, 4.633, 5.835], [10.473, 3.527, 7.591], [7.193, 2.62, 3.419], [4.795, 10.764, 3.033], [7.855, 8.691, 3.442], [4.758, 0.274, 10.375], [2.335, 8.665, 1.773], [1.237, 5.071, 1.866], [9.422, 3.056, 0.425], [9.76, 7.587, 0.572], [2.482, 0.852, 8.153], [3.295, 8.396, 8.393], [0.106, 0.204, 10.487], [2.061, 3.147, 10.164]], "O": [[7.693, 7.411, 10.404], [10.245, 10.5, 5.321], [1.094, 2.469, 8.471], [5.377, 1.871, 3.892], [1.156, 10.401, 1.35], [10.097, 4.223, 2.041], [9.985, 6.213, 9.92], [9.023, 1.103, 10.386], [1.568, 8.5, 6.819], [6.923, 8.487, 7.873], [3.199, 6.593, 1.64], [0.623, 7.204, 1.689], [8.798, 1.588, 4.098], [9.103, 3.622, 9.285], [1.892, 7.52, 9.584], [4.104, 9.475, 0.78], [8.239, 4.357, 4.216], [9.698, 9.438, 10.613], [0.906, 5.293, 4.027], [6.696, 10.132, 10.406], [1.471, 5.002, 10.69], [3.507, 5.215, 7.311], [0.504, 2.124, 0.448], [2.819, 0.469, 3.473], [0.619, 5.279, 7.196], [1.814, 0.263, 6.166], [0.61, 1.668, 3.348], [8.834, 5.774, 7.376], [9.23, 9.9, 2.358], [4.738, 1.392, 1.308], [7.664, 2.137, 1.451], [9.856, 8.387, 7.772], [3.895, 2.201, 7.628], [1.004, 10.398, 8.772], [6.636, 0.877, 6.953], [9.34, 7.848, 4.793], [1.232, 8.862, 3.78], [8.6, 2.867, 6.773], [0.495, 2.982, 5.662], [5.92, 4.152, 2.413], [3.072, 2.938, 5.048], [6.817, 6.37, 5.529], [4.522, 10.647, 5.343], [6.557, 9.949, 2.334], [6.07, 2.138, 9.567], [4.171, 10.299, 8.444], [9.132, 0.078, 7.799], [7.588, 4.632, 0.322], [6.596, 4.967, 8.247], [6.117, 7.123, 2.212], [4.009, 5.668, 4.261], [8.883, 7.052, 2.385], [5.741, 3.798, 6.019], [3.899, 8.644, 3.448], [2.816, 1.189, 10.326], [4.149, 4.111, 10.291], [4.259, 8.138, 6.499], [7.324, 9.511, 5.316], [2.663, 3.475, 1.993], [4.692, 7.313, 9.682]], "Sn": [[7.571, 4.578, 6.268], [8.128, 5.561, 9.436], [0.105, 9.938, 7.047]]}}, "structure_relaxed_by_dft": {"cubic_cell_side_angstrom": 10.881, "positions_angstrom": {"Ga": [[1.756, 1.596, 4.842], [4.44, 6.915, 3.001]], "In": [[7.899, 1.772, 8.589], [5.711, 9.752, 6.787], [4.926, 1.775, 5.929], [5.834, 8.258, 0.338], [4.891, 3.81, 8.337], [5.838, 3.125, 0.52], [8.376, 0.469, 5.766], [10.835, 7.128, 3.724], [7.572, 5.491, 2.28], [8.273, 9.317, 9.107], [10.197, 3.294, 3.942], [3.258, 6.071, 10.457], [10.875, 10.535, 3.287], [4.149, 3.658, 3.414], [0.362, 6.882, 8.371], [7.951, 0.061, 1.053], [8.231, 7.665, 6.456], [2.809, 9.305, 5.193], [2.245, 1.385, 1.663], [4.899, 6.167, 6.165], [2.036, 4.631, 5.822], [10.45, 3.521, 7.571], [7.193, 2.616, 3.416], [4.796, 10.751, 3.034], [7.816, 8.652, 3.433], [4.745, 0.279, 10.358], [2.329, 8.654, 1.762], [1.236, 5.066, 1.854], [9.407, 3.061, 0.41], [9.753, 7.594, 0.567], [2.478, 0.84, 8.139], [3.297, 8.386, 8.393], [0.111, 0.219, 10.452], [2.038, 3.142, 10.133]], "O": [[7.679, 7.415, 10.4], [10.236, 10.488, 5.313], [1.029, 2.401, 8.484], [5.385, 1.853, 3.889], [1.142, 10.386, 1.339], [10.066, 4.236, 2.024], [9.965, 6.203, 9.907], [9.006, 1.114, 10.356], [1.559, 8.454, 6.806], [6.911, 8.458, 7.85], [3.205, 6.564, 1.644], [0.632, 7.198, 1.679], [8.807, 1.585, 4.074], [9.072, 3.627, 9.26], [1.895, 7.527, 9.604], [4.076, 9.469, 0.765], [8.247, 4.356, 4.206], [9.667, 9.452, 10.608], [0.897, 5.276, 4.024], [6.679, 10.137, 10.375], [1.464, 4.998, 10.66], [3.514, 5.215, 7.325], [0.497, 2.131, 0.456], [2.812, 0.459, 3.471], [0.673, 5.246, 7.231], [1.807, 0.25, 6.163], [0.611, 1.671, 3.333], [8.846, 5.748, 7.341], [9.197, 9.874, 2.366], [4.737, 1.392, 1.31], [7.656, 2.138, 1.447], [9.838, 8.363, 7.778], [3.86, 2.222, 7.614], [1.02, 10.345, 8.764], [6.626, 0.873, 6.952], [9.331, 7.846, 4.788], [1.23, 8.846, 3.772], [8.579, 2.851, 6.746], [0.5, 2.977, 5.659], [5.914, 4.153, 2.423], [3.078, 2.927, 5.044], [6.814, 6.366, 5.493], [4.505, 10.637, 5.338], [6.53, 9.898, 2.284], [6.052, 2.154, 9.541], [4.173, 10.291, 8.426], [9.135, 0.077, 7.786], [7.548, 4.637, 0.309], [6.579, 4.99, 8.208], [6.127, 7.114, 2.256], [3.98, 5.651, 4.293], [8.884, 7.041, 2.378], [5.738, 3.787, 5.993], [3.897, 8.634, 3.443], [2.804, 1.188, 10.31], [4.14, 4.103, 10.291], [4.251, 8.128, 6.495], [7.303, 9.516, 5.291], [2.65, 3.468, 2.004], [4.7, 7.315, 9.687]], "Sn": [[7.567, 4.571, 6.235], [8.106, 5.566, 9.416], [0.103, 9.905, 7.038]]}}, "run_times": ["melt and quench on the learned potential PET-MAD-S 1.6 (with VASP's single points, to correct its pressure), 6 runs (99 to 101 atoms): 3,618 to 7,329 s each on 16 vCPUs (AMD EPYC).", "r²SCAN+rVV10 relaxation in VASP, 6 runs (99 to 101 atoms): 1,916 to 6,525 s each on 16 vCPUs (AMD EPYC, Intel Xeon).", "r²SCAN response to a field in VASP, 4 runs (99 to 101 atoms): 1,642 to 4,212 s each on 16 vCPUs (AMD EPYC, Intel Xeon).", "r²SCAN+rVV10 force constants in VASP, 4 runs (99 to 101 atoms): 1,287 to 1,947 s each on 16 vCPUs (AMD EPYC, Intel Xeon).", "r²SCAN+rVV10 elastic constants in VASP, 6 runs (99 to 101 atoms): 2,870 to 3,969 s each on 16 vCPUs (AMD EPYC).", "HSE06 levels in VASP, 4 runs (99 to 101 atoms): 255 to 475 s each on 16 vCPUs (AMD EPYC, Intel Xeon).", "r²SCAN optical spectrum in VASP, 4 runs (99 to 101 atoms): 1,329 to 2,867 s each on 16 vCPUs (AMD EPYC, Intel Xeon)."]}